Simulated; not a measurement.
{"formula": "NdPS", "space_group": "Pnma", "property": "elastic stiffness", "method": {"name": "r²SCAN, from the stresses under strains of about 1% with the atoms relaxed, at 0 K", "program": "our DFT code", "known_error": "In our tests of r²SCAN on semiconductors and insulators without moments, the bulk modulus was typically 6% from the measured one (167 crystals), and the shear modulus 4%, mostly too high (57). The strained cells have tetrahedra with Blöchl's correction."}, "notes": ["The constants are the independent ones, in Voigt's notation, with x along a and y in the plane of a and b.", "The first three moduli are a polycrystal's, as Hill's means of Reuss's and Voigt's bounds, and they give the sound speeds and the Debye temperature. The hydrostatic bulk modulus is a single crystal's, in the limit of zero pressure. The minimum conductivity is Cahill's estimate of what vibrations alone would carry in the same solid fully disordered, at high temperature, and isn't the crystal's.", "An elastically stable crystal can still have unstable vibrations.", "With 4f held in the core, any softening from those electrons' order or their response to a strain is left out. In our tests on 19 such crystals of trivalent lanthanides, eight of them elements, the bulk modulus was typically 4% from the measured one.", "The remaining notes are on the crystal's structure and ground state.", "Nd is calculated as trivalent, with its 4f electrons held in the core, so their moment and levels are left out. Its PAW file is pslibrary's, regenerated with an added f projector that was set by agreement with VASP."], "caution": "The crystal's structure or ground state is in some doubt; see the notes after the results.", "structure": {"cell": {"a": 5.586, "b": 5.517, "c": 17.196}, "sites": [["Nd", "4c", 0.0164, 0.25, 0.148], ["Nd", "4c", 0.483, 0.25, 0.8626], ["P", "8d", 0.1949, 0.5451, 0.9972], ["S", "4c", 0.0124, 0.25, 0.3175], ["S", "4c", 0.4844, 0.25, 0.6894]], "relaxed_in": "r²SCAN", "starting_structure": "a calculated one from the Materials Project"}, "values": {"bulk_modulus_GPa": 79.9, "shear_modulus_GPa": 49.4, "young_modulus_GPa": 123, "poisson_ratio": 0.24, "elastically_stable": true, "elastic_constants_GPa": {"C11": 166, "C12": 19.9, "C13": 48.3, "C22": 193, "C23": 40.1, "C33": 144, "C44": 39.9, "C55": 39.3, "C66": 44.8}, "density_g_per_cm3": 5.2, "hydrostatic_bulk_modulus_GPa": 79.8, "bulk_modulus_bounds_GPa": [79.8, 80.0], "shear_modulus_bounds_GPa": [47.6, 51.1], "universal_anisotropy_index": 0.38, "bulk_over_shear_modulus": 1.62, "young_moduli_along_x_y_z_GPa": [150, 181, 124], "linear_compressibilities_along_x_y_z_per_TPa": [4.26, 3.82, 4.44], "longitudinal_sound_speed_km_per_s": 5.3, "transverse_sound_speed_km_per_s": 3.08, "mean_sound_speed_km_per_s": 3.42, "debye_temperature_K": 363, "minimum_lattice_thermal_conductivity_W_per_m_K": 0.81}, "ground_state": {"method": "r²SCAN", "program": "our DFT code", "energy_above_hull_meV_per_atom": 0, "magnetic_order_without_4f_moments": "none"}, "notes_on_the_results": {"notes": ["The remaining notes are on the crystal's structure and ground state.", "Learned potentials relaxed some other structures of this formula and put them higher, and DFT didn't calculate them, so one may still be lower.", "In r²SCAN, a gap as narrow as this crystal's is often half the real one, or less."]}, "run_times": {"this_property": ["Our DFT code, r²SCAN relaxation in a fixed cell for the elastic constants, 6 runs (24 atoms, 576 k-points): from 79 s to 2.0 min (both of those: 5 steps) on 16 vCPUs (AMD EPYC), summing to 9.7 min."]}}